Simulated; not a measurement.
{"formula": "Na6PtF12", "space_group": "P-1", "property": "relaxed structure and formation energy", "method": {"name": "r²SCAN", "program": "dft", "known_error": "On oxides and halides in our tests, it missed measured formation enthalpies by 0.07 eV per atom and volumes by 1% on average. Its competing phases and elements may have used any of our builds. Put on one zero, their energies agreed within 0.13 meV per atom in nine of ten, but about one magnetic run in fifty ended in another state."}, "notes": ["A learned potential took the relaxation's first steps, and DFT finished it. No distortion of lower symmetry was looked for, except any that an order of spins or orbitals brings, so the crystal may be unstable against one.", "The values with spin–orbit coupling rest on a further run, with no atom moved and the spins started along c. All the others leave it out.", "The hull is built from a list of measured and predicted phases of these elements, in the same method. Most of those were relaxed by a learned potential and then loosely by DFT, which in a few left the potential's cell as it was.", "In our tests the cohesive energies of 22 transition metals missed by 0.4 eV per atom on average, and a compound carries its elements' errors in proportion.", "A label such as Na1 counts that element's sites, in the structure's order.", "The formation energy is relative to bcc Na, fcc Pt and F₂ molecules.", "Our list of phases has no other structure of this formula, so none was compared.", "Its gap is called direct or indirect in the zone of the magnetic cell, which is twice as large as the crystal's primitive cell and folds its bands.", "Where the moments lie on non-metals, the gap in r²SCAN can be far narrower than a hybrid functional's.", "With spin–orbit coupling a gap in r²SCAN is usually too narrow, so it needn't be nearer the real one than the gap without.", "r²SCAN can choose the wrong magnetic order, or give one to a crystal that really has none."], "caution": "Some of these results are doubtful; see the notes after them.", "structure": {"cell": {"a": 6.372, "b": 6.442, "c": 6.531, "alpha": 102.28, "beta": 94.16, "gamma": 99.81}, "sites": [["Na", "2i", 0.1614, 0.284, 0.609], ["Na", "2i", 0.3055, 0.6022, 0.125], ["Na", "2i", 0.3836, 0.8289, 0.7054], ["Pt", "1a", 0, 0, 0], ["F", "2i", 0.0353, 0.9369, 0.7008], ["F", "2i", 0.046, 0.298, 0.9714], ["F", "2i", 0.128, 0.5589, 0.4364], ["F", "2i", 0.3013, 0.9881, 0.0522], ["F", "2i", 0.413, 0.5351, 0.8025], ["F", "2i", 0.4706, 0.1448, 0.5929]], "relaxed_in": "r²SCAN", "before_relaxation": {"source": "a calculated one from the Alexandria database", "space_group": "R-3", "cell": {"a": 10.007, "c": 9.6}, "sites": [["Na", "18f", 0.0428, 0.2479, 0.6419], ["Pt", "3a", 0, 0, 0], ["F", "18f", 0.0389, 0.2337, 0.4011], ["F", "18f", 0.053, 0.1842, 0.8896]]}}, "values": {"formation_energy_eV_per_atom": -2.31, "energy_above_hull_meV_per_atom": 33, "cohesive_energy_eV_per_atom": 3.5, "band_gap_eV": 0.65, "gap_is_direct": false, "least_direct_gap_eV": 0.66, "density_g_per_cm3": 3.63, "volume_Å3_per_atom": 13.5, "magnetic_order": "antiferromagnetic", "kind_of_order_is_decided_in_this_method": false, "net_moment_μB_per_formula_unit": 0.0, "formation_energy_with_spin_orbit_eV_per_atom": -2.318, "band_gap_with_spin_orbit_eV": 0.34, "dimensions_of_bonding": 3, "is_polar": false, "nearest_neighbours_Å": {"Pt–F": 1.94, "F–F": 1.99, "Na–F": 2.15}, "neighbours": {"Na1 and Na3": "7 F at 2.15 to 2.52 Å", "Na2": "7 F at 2.20 to 2.63 Å", "Pt": "6 F (4 at 1.94 and 2 at 1.95 Å) [PtF₆ octahedron, angles 84 to 96°]", "F1, F2 and F4": "1 Pt at 1.94 to 1.95 Å and 3 Na at 2.32 to 2.63 Å", "F3 and F6": "1 F at 1.99 to 2.11 Å and 4 Na at 2.24 to 2.47 Å", "F5": "4 Na at 2.15 to 2.24 Å"}, "shortest_distances_of_other_pairs_Å": {"Na–Na": 3.37, "Na–Pt": 3.4}, "lowest_mixture_of_other_formulas": [{"formula": "NaF", "space_group": "Fm-3m", "share_of_atoms": 0.526, "formation_energy_eV_per_atom": -2.951, "structure_is_from": "the Materials Project"}, {"formula": "NaPtF6", "space_group": "R-3", "share_of_atoms": 0.421, "formation_energy_eV_per_atom": -1.869, "structure_is_by_analogy": true}, {"formula": "F2", "space_group": "C2/c", "share_of_atoms": 0.053, "formation_energy_eV_per_atom": -0.048, "structure_is_from": "the Materials Project"}], "energy_above_that_mixture_meV_per_atom": 33}, "notes_on_the_results": {"notes": ["The crystal's relaxation began in space group R-3 with 19 atoms in the primitive cell, and didn't keep that symmetry.", "Through its 7 F, each Na shares edges with 8 Na and 1 Pt, and corners with 2 Na and 1 Pt. Through its 6 F, Pt shares edges with 6 Na, and corners with 6 Na.", "The magnetic order is undecided, since the lowest states are too close to rank with confidence.", "Against the structure on which the magnetic orders were first compared, the lowest one's relaxation strains the crystal by up to 5.6% and shifts atoms by up to 0.24 Å.", "Its band edges weren't searched for again with spin–orbit coupling, so its gap with that may be too wide."]}, "run_times": {"relaxation_and_ground_state": ["The learned potential PET-MAD, first guess at the structure, which DFT may not use (19 atoms): 18 s on 4 vCPUs (AMD EPYC).", "r²SCAN single point, 2 runs (19 atoms): 11 s (100 k-points, light settings) and 32 s (54 k-points, spin-polarised) on 4 vCPUs (Intel Xeon).", "r²SCAN single point, 13 runs (spin-polarised): from 3 s (19 atoms, 112 k-points, light settings) to 2.9 min (38 atoms, 216 k-points) on 16 vCPUs, summing to 8.6 min.", "r²SCAN relaxation, 5 runs (spin-polarised): from 11 s (19 atoms, 96 k-points, 2 steps) to 4.8 min (19 atoms, 160 k-points, 23 steps) on 16 vCPUs, summing to 12 min.", "r²SCAN single point, 6 runs (spin-polarised, light settings): from 9 s (38 atoms, 50 k-points) to 2.5 min (19 atoms, 100 k-points) on 16 vCPUs, summing to 5.7 min.", "r²SCAN single point with band energies, 3 runs (38 atoms, spin-polarised): from 12 s (3×3×3 k-mesh, bands at 13 k-points) to 3.5 min (6×6×6 k-mesh, bands at 160 k-points) on 16 vCPUs, summing to 5.6 min.", "r²SCAN+SOC single point with band energies (38 atoms, 3×3×3 k-mesh, bands at 13 k-points): 36 s on 16 vCPUs (AMD EPYC).", "Together these used 8.8 vCPU-hours."]}}